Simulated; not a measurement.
{"formula": "InN", "space_group": "P6_3mc", "property": "point defect", "of": {"defect": "Zr on In's site"}, "method": {"name": "r²SCAN supercell at one k-point, searched from several starting structures in PBEsol, relaxed in VASP, given its energies by single points in our DFT code, corrected for its size, and set against HSE06's band edges, with VASP's changes of energy in a larger supercell of 140 atoms", "program": "VASP 6.6.1 for the supercells' structures, with our DFT code for their energies, our DFT code for the band edges and the permittivity, and pydefect 0.10.1 for the correction", "known_error": "Twenty donors' levels were 0.15 eV from measured ones on average, but the seven deeper than 0.1 eV were 0.4 off and the worst 1.4; formation energies were 0.5 eV off for Schottky and Frenkel pairs, nearly all in halides, and a like calculation of neutral oxygen vacancies was 0.8 eV off; those tests had no larger supercell and no host whose gap r²SCAN closes. All those tests but the oxygen vacancies' had VASP's energies for the supercells, and not our DFT code's. The cells weren't relaxed again in our DFT code, which would usually change the energies only slightly."}, "notes": ["Charges from +1 to −1 were calculated, in a supercell of 72 atoms whose images lie 10.6 Å apart. There, at one mean-value k-point, away from Γ, VASP relaxed eight defect structures with PBEsol, and then, with r²SCAN, the best at each charge that the defect held. A relaxation stops, often at its first step in the second functional, once it is predicted to gain under 4 meV more in the first or 8 meV in the second, and that gain is counted. One that runs out of steps may have up to 50 meV left. The size correction (after Kumagai and Oba) uses a static permittivity of 13.3 to 15.8 by axis, from our DFT code's perturbation theory with r²SCAN. That functional gives this crystal a direct gap of only 0.07 eV, so the permittivity is a rough one, from a coarse k-mesh that avoids the points of high symmetry."], "caution": "Some of these results are doubtful; see the notes after them.", "values": {"host_band_gap_eV": 0.67, "stable_charges": [1, 0], "further_charges_may_be_stable": true, "transition_levels": [{"charges": "+1/0", "above_valence_band_eV": 0.67, "below_conduction_band_eV": 0.0, "kind": "shallow donor"}], "formation_energy_with_fermi_level_at_valence_band_top_eV": {"+1": -1.22, "0": -0.55}, "formation_energy_with_fermi_level_in_mid_gap_eV": -0.89, "growth_for_these_energies": {"chemical_potentials_from_elements_at_0_K_eV": {"Zr": -3.95, "In": 0.0}, "in_equilibrium_with": ["elemental In", "solid Zr₃N₄ from the Materials Project"]}}, "structure": {"cell": {"a": 3.548, "c": 5.722}, "sites": [["In", "2b", "1/3", "2/3", 0], ["N", "2b", "1/3", "2/3", 0.3794]], "relaxed_in": "r²SCAN", "starting_structure": "a measured one from the Crystallography Open Database"}, "ground_state": {"method": "r²SCAN", "program": "our DFT code", "energy_above_hull_meV_per_atom": 0, "magnetic_order": "none"}, "notes_on_the_results": {"notes": ["Its formation energy is below zero at every Fermi level, so either the crystal takes up this defect in bulk, or a competing phase that would limit it isn't listed.", "Aligned by the mean electrostatic potential, HSE06's valence-band top lies 0.47 eV below r²SCAN's, and its conduction-band bottom 0.12 eV above r²SCAN's, whose gap is 0.08 eV with the supercell's settings. Unless it is said below, a deep level stays put while those edges move, so its depth changes by that edge's shift.", "The formation energies and levels are from single points in our DFT code with r²SCAN, at the same k-point, on the structures that VASP relaxed: the perfect cell's and the defect's at a charge of +1. The elements' energies are our DFT code's too, as the chemical potentials are. The structures, the spins, the orbitals that decide which states count, the band masses and the changes in the larger supercell are VASP's. So are r²SCAN's own gap and band edges above.", "With r²SCAN, VASP also relaxed the states that are stable or nearly so in a larger supercell, of 140 atoms whose images lie 13.6 Å apart, and corrected them likewise. That changed their energies by +0.04 eV at +1. The results include those changes, while the structures and any other state's energy are the first cell's. Counting from the valence-band top, the first cell alone gave (+1/0) shallow, under 0.01 eV from the conduction-band bottom by a hydrogen-like model.", "The level (+1/0) is shallow: no deeper state of its electron was found by a search that began in PBEsol, and a hydrogen-like model with a calculated band mass of 0.062 free-electron masses binds it by under 0.01 eV.", "At a charge of +1, it has 4 N at 2.10 Å, where In had 4 N at 2.16 Å.", "By these energies the crystal can't form from N₂ at 1000 K and 1 bar (−1.03 eV for N), so the growth that needs the least of that gas is taken, whether or not it is the best.", "Where Zr has a partly filled d or f shell, its levels are less sure, since r²SCAN misplaces such a shell. At a charge of −1 each of the search's usual starting structures that settled in PBEsol left the extra electrons in its conduction band, which lies too low, or just below it, in an orbital that reaches far from the defect. In the perfect supercell, the best of nine other k-points puts the lowest empty level 1.12 eV higher than the usual one does. So four distorted starting structures were relaxed again at that k-point, whose total energies can't be set against the usual one's. None gave a settled structure with those electrons localised below the usual k-point's conduction band. A DX centre isn't ruled out.", "With so narrow a gap in r²SCAN the bands are far from parabolic, so the band mass is rough, and so is a shallow level's depth. Only the nearest neighbours are listed, so longer bonds may be left out.", "The remaining notes are on the crystal's structure and ground state.", "In r²SCAN, a gap as narrow as this crystal's is often half the real one, or less."]}, "run_times": {"this_property": ["Our DFT code, r²SCAN single point, 4 runs: from 3 s (4 atoms, 196 k-points) to 32 s (72 atoms, 1 k-point) on 4 vCPUs, summing to 73 s.", "Our DFT code, HSE06 single point with band energies, 2 runs (4 atoms, 320 k-points): 15 s (bands at 1 k-point) and 22 s (bands at 3 k-points) on 16 vCPUs (AMD EPYC).", "Our DFT code, r²SCAN single point with band energies (4 atoms, 320 k-points, bands at 4 k-points): 4 s on 4 vCPUs (AMD EPYC).", "Our DFT code, r²SCAN DFPT permittivity and Born charges with their ground state (4 atoms, 144 k-points): 38 s on 4 vCPUs (AMD EPYC).", "Our DFT code, r²SCAN DFPT Γ-point phonons with their ground state (4 atoms, 144 k-points): 2.7 min on 4 vCPUs (AMD EPYC).", "pydefect, finite-size charge corrections, 8 runs: 2 s each on 4 vCPUs (AMD EPYC), summing to 16 s.", "Its runs, timed or not, include those on the perfect crystal, and any on an element, but not those behind its hull of competing phases."]}}